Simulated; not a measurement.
{"formula": "AgBSe2", "space_group": "I-42d", "property": "point defect", "of": {"defect": "Br on Se's site"}, "method": {"name": "r²SCAN supercell at one k-point, searched from several starting structures in PBEsol, corrected for its size, and set against HSE06's band edges", "program": "VASP 6.6.1, with our DFT code for the band edges and the permittivity, and pydefect 0.10.1 for the correction"}, "notes": ["Charges from +1 to −1 were calculated, in a supercell of 48 atoms whose images lie 10.2 Å apart. There, at one mean-value k-point, away from Γ, VASP relaxed twelve defect structures with PBEsol, and then, with r²SCAN, the best at each charge that the defect held. A relaxation stops, often at its first step in the second functional, once it is predicted to gain under 4 meV more in the first or 8 meV in the second, and that gain is counted. One that runs out of steps may have up to 50 meV left. The size correction (after Kumagai and Oba) uses a static permittivity of 9.3 to 10.8 by axis.", "Only the nearest neighbours are listed, so longer bonds may be left out.", "The remaining notes are on the crystal's structure and ground state.", "r²SCAN puts Cu's and Ag's filled d levels too high, so such a compound's gap is typically 0.6 to 1.1 eV too narrow, and can close."], "caution": "Some of these results are doubtful; see the notes after them.", "values": {"stable_charges": null, "transition_levels": null, "formation_energy_with_fermi_level_at_valence_band_top_eV": null, "formation_energy_with_fermi_level_in_mid_gap_eV": null}, "structure": {"cell": {"a": 5.79, "c": 9.119}, "sites": [["Ag", "4a", 0, 0, 0], ["B", "4b", 0, 0, 0.5], ["Se", "8d", 0.3302, 0.25, 0.125]], "relaxed_in": "r²SCAN", "starting_structure": "a calculated one from the Alexandria database"}, "ground_state": {"method": "r²SCAN", "program": "our DFT code", "energy_above_hull_meV_per_atom": 54, "magnetic_order": "none"}, "notes_on_the_results": {"notes": ["The band edges are HSE06's, by our DFT code, 2.6 eV apart. Aligned by the mean electrostatic potential, HSE06's valence-band top lies 0.35 eV below r²SCAN's, and its conduction-band bottom 0.13 eV above r²SCAN's, whose gap is 2.13 eV with the supercell's settings. Unless it is said below, a deep level stays put while those edges move, so its depth changes by that edge's shift.", "The defect's levels aren't settled, since at a charge of −1 the whole cell rearranged. Started from the same rearrangement, the perfect supercell gains nothing that matters in PBEsol, so the rearrangement is the defect's own, and reaches too far for this cell.", "The study goes on without counting those runs of the defect, so none of the numbers below is settled. As the Fermi level rises through the gap, the defect's charge goes from +1 to 0, then −1. (+1/0) lies 1.53 eV above the valence-band top and 1.09 eV below the conduction-band bottom. (0/−1) lies 2.34 eV above the valence-band top and 0.28 eV below the conduction-band bottom. A missing state could only deepen the donor level.", "At a charge of +1, it has 1 B at 2.05 Å and 2 Ag at 2.82 to 2.85 Å, where Se had 2 B at 2.09 Å and 2 Ag at 2.66 Å (of which 1 B is now 3.07 Å away), and lies 0.3 Å off the site, and one B atom has moved 0.7 Å away from the defect's site. At a charge of 0, with one unpaired electron and 55% of the atoms' spin on one B and one Ag, it has 1 B at 2.05 Å and 2 Ag at 2.79 to 2.85 Å, where Se had 2 B at 2.09 Å and 2 Ag at 2.66 Å (of which 1 B is now 3.43 Å away), and lies 0.3 Å off the site, and one B atom has moved 1.1 Å away from the defect's site. At a charge of −1, it has 1 B at 2.00 Å and 2 Ag at 2.74 to 2.79 Å, where Se had 2 B at 2.09 Å and 2 Ag at 2.66 Å (of which 1 B is now 2.88 Å away), and lies 0.6 Å off the site, and one Ag atom has moved 1.2 Å off its site.", "Formation energy, not settled: 2.04 eV with the Fermi level in mid-gap (0.73 eV at the valence-band top and 1.99 eV at the conduction-band bottom), under the conditions of growth that favour the defect most, with chemical potentials, counted from the elements at 0 K, of −1.08 eV for Br and −0.11 eV for Se, in equilibrium with Br₂ gas at 1000 K and 1 bar, solid BSe from our own calculations and solid BSe₂ from the Materials Project. These energies put the crystal 54 meV per atom above its competing phases of other formulas, so it is taken as level with them, which narrows the chemical potentials' range or fixes them.", "At a charge of 0 the defect can capture a hole from the valence-band top, which frees 1.53 eV. Its luminescence isn't settled, since its levels aren't, so these numbers are only for information. The atoms then move, by 9.5 amu^½ Å in mass-weighted distance, and give 0.41 eV to phonons, so the emission peaks at 1.12 eV. Of that relaxation, 0.05 eV is the correction for the cell's size, mostly for the ions' polarisation beyond it. The motion and its forces are only those within the cell. By the forces that set off that motion, the phonons' mean energy is 31 meV, and so the Huang–Rhys factor is 13. That makes the band 0.26 eV wide at half its height in the cold, and 0.36 eV at 300 K. The two states' parabolas cross 0.76 eV up, which is the classical barrier to capture without light. Any error in HSE06's gap passes into these energies.", "At a charge of −1 at least one starting structure didn't settle, or rearranged the whole cell, and is left out.", "These further numbers aren't settled. Another state at a charge of −1 isn't counted, since the whole cell rearranged. If it is counted, then by r²SCAN's own states, at +1, 0 and −1, (0/−1) lies 0.73 eV below the conduction-band bottom."], "on_the_method": {"known_error": "Twenty donors' levels were 0.15 eV from measured ones on average, but the seven deeper than 0.1 eV were 0.4 off and the worst 1.4; formation energies were 0.5 eV off for Schottky and Frenkel pairs, nearly all in halides, and a like calculation of neutral oxygen vacancies was 0.8 eV off."}}, "run_times": {"this_property": ["Our DFT code, r²SCAN single point (8 atoms, 75 k-points): 8 s on 4 vCPUs (Intel Xeon Platinum 8488C).", "Our DFT code, HSE06 single point with band energies (8 atoms, 75 k-points, bands at 5 k-points): 72 s on 16 vCPUs (Intel Xeon).", "Our DFT code, r²SCAN single point with band energies (8 atoms, 5×5×5 k-mesh, bands at 4 k-points): 7 s on 4 vCPUs (Intel Xeon).", "Our DFT code, r²SCAN DFPT Γ-point phonons, permittivity and Born charges with their ground state (8 atoms, 5×5×5 k-mesh, further k-points of its own for the field's response): 32 s on 16 vCPUs (AMD EPYC).", "pydefect, finite-size charge corrections, 13 runs: 2 to 3 s each on 4 vCPUs (AMD EPYC), summing to 29 s.", "Its runs, timed or not, include those on the perfect crystal, and any on an element, but not those behind its hull of competing phases."]}}